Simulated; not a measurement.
{"formula": "MgZnO2", "space_group": "I-42d", "property": "Seebeck coefficient against doping and temperature", "of": {"carriers": "holes"}, "method": {"name": "Boltzmann equation at a constant relaxation time, on r²SCAN's bands with spin–orbit coupling", "program": "The DFT code and BoltzTraP2 26.3.1", "known_error": "In our only tests with gaps over 1 eV in r²SCAN, on three oxides and TiCoSb, whose gaps reach 2.2 eV, it fell short of all 14 measured coefficients, typically by a third."}, "notes": ["BoltzTraP2 interpolated the bands from 132 k-points that symmetry leaves distinct, and misses further points near the edges by about 1 meV.", "Each mass is that of one parabolic band with as many holes and the same conductivity or Seebeck coefficient.", "The values without an axis are for grains of all orientations side by side.", "While one sign of carrier conducts, the coefficient depends on how the relaxation time changes with energy, and not on its length. The second set of values has scattering in proportion to the density of states, which in doped crystals missed measurements by more, nearly always falling short, and sometimes had the wrong sign.", "Doping only moves the Fermi level in the static crystal's bands, which is crude at 10²¹ per cm³. Phonon drag and polarons are left out, and whether the crystal can be so doped or so heated isn't calculated.", "The remaining notes are on the crystal's structure and ground state.", "The gap in r²SCAN is typically 20 to 30% too narrow, by our tests."], "caution": "Some of these results are doubtful; see the notes after them.", "values": {"net_doping_per_cm3": [1e+18, 1e+19, 1e+20, 1e+21], "seebeck_coefficient_microvolt_per_K": {"300 K": [709, 512, 322, 164], "600 K": [830, 632, 434, 244], "900 K": [879, 681, 483, 287]}, "seebeck_coefficient_with_scattering_by_density_of_states_microvolt_per_K": {"300 K": [576, 380, 198, 87], "600 K": [727, 529, 334, 164], "900 K": [805, 606, 409, 223]}, "seebeck_coefficient_by_axis_microvolt_per_K": {"a": {"300 K": [721, 523, 331, 164], "600 K": [828, 629, 432, 240], "900 K": [873, 674, 476, 280]}, "c": {"300 K": [691, 494, 308, 164], "600 K": [833, 635, 438, 252], "900 K": [888, 690, 492, 297]}}, "conductivity_over_relaxation_time_1e18_per_ohm_m_s": {"300 K": [0.0097, 0.097, 0.95, 9.1], "600 K": [0.0086, 0.086, 0.85, 8.3], "900 K": [0.0075, 0.075, 0.75, 7.4]}, "conductivity_over_relaxation_time_by_axis_1e18_per_ohm_m_s": {"a": {"300 K": [0.0087, 0.087, 0.87, 8.6], "600 K": [0.0079, 0.079, 0.79, 7.7], "900 K": [0.0068, 0.068, 0.68, 6.6]}, "c": {"300 K": [0.012, 0.12, 1.1, 10], "600 K": [0.0099, 0.099, 0.98, 9.6], "900 K": [0.009, 0.09, 0.9, 8.8]}}, "fermi_level_below_the_valence_band_top_eV": {"300 K": [-0.13, -0.07, -0.01, 0.07], "600 K": [-0.35, -0.23, -0.11, 0.02], "900 K": [-0.59, -0.41, -0.23, -0.04]}, "conductivity_mass_in_electron_masses": {"300 K": [2.9, 2.9, 3.0, 3.1], "600 K": [3.3, 3.3, 3.3, 3.4], "900 K": [3.7, 3.7, 3.7, 3.8]}, "seebeck_mass_in_electron_masses": {"300 K": [5.3, 5.3, 5.6, 6.9], "600 K": [6.8, 6.8, 6.8, 7.0], "900 K": [6.6, 6.6, 6.6, 6.6]}, "highest_power_factor_over_relaxation_time_1e10_W_per_m_K2_s": {"300 K": 24, "600 K": 50, "900 K": 61}, "doping_at_that_power_factor_per_cm3": {"300 K": 1e+21, "600 K": 1e+21, "900 K": 1e+21}, "seebeck_coefficient_at_that_power_factor_microvolt_per_K": {"300 K": 164, "600 K": 244, "900 K": 287}, "gap_of_these_bands_eV": 2.57}, "structure": {"cell": {"a": 4.541, "c": 9.161}, "sites": [["Mg", "4a", 0, 0, 0], ["Zn", "4b", 0, 0, 0.5], ["O", "8d", 0.2472, 0.25, 0.125]], "relaxed_in": "r²SCAN", "starting_structure": "a calculated one from the Alexandria database"}, "ground_state": {"method": "r²SCAN", "program": "dft", "energy_above_hull_meV_per_atom": 69, "magnetic_order": "none"}, "notes_on_the_results": {"notes": ["The bands have a gap of 2.57 eV, against a gap of 2.57 eV without spin–orbit coupling.", "Within 0.3 eV of their top, the valence bands have maxima at Γ (one valley) and at Γ (one valley, shared by 2 bands, 0.06 eV lower).", "The highest power factor is sought among the dopings of 10¹⁷ to 10²¹ per cm³ that give the coefficient the carriers' own sign, and leave the Fermi level within 0.5 eV of the gap. At 300, 600 and 900 K it is still rising at one of those limits.", "The remaining notes are on the crystal's structure and ground state.", "Another structure of this formula, one from the Materials Project in space group R-3m, lies 19 meV per atom below the crystal."]}, "run_times": {"this_property": ["r²SCAN+SOC single point with band energies, 2 runs (8 atoms, 5×5×5 k-mesh): 7 s (bands at 48 k-points) and 12 s (bands at 88 k-points) on 16 vCPUs (AMD EPYC).", "r²SCAN+SOC single point with band energies (8 atoms, 5×5×5 k-mesh, bands at 20 k-points): 13 s on 4 vCPUs (AMD EPYC).", "BoltzTraP2, band interpolation and Boltzmann transport (8 atoms, 14 bands, 132 irreducible k-points): 11 s on 4 vCPUs (Intel Xeon).", "BoltzTraP2, band interpolation and search for valleys (8 atoms, 14 bands, 132 irreducible k-points): 3 s on 4 vCPUs (Intel Xeon).", "Together these used 6.9 vCPU-minutes."]}}